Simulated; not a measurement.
{"formula": "SmAsS", "space_group": "Pnma", "property": "band gap", "method": {"name": "HSE06, without phonons or spin–orbit coupling", "program": "our DFT code", "known_error": "In our tests HSE06 closed several narrow gaps, of up to 0.3 eV, and an optical one of 0.75 eV. A zero can also be false where the real crystal has a lower symmetry."}, "notes": ["The calculation keeps the crystal's symmetry, so it could miss a gap that needs orbitals or charges to order, or atoms to pair.", "The remaining notes are on the crystal's structure and ground state.", "Sm is calculated as trivalent, with its 4f electrons held in the core, so their moment and levels are left out. Its PAW file is pslibrary's, regenerated with an added f projector that was set by agreement with VASP.", "Sm's empty 4f level may really lie below the conduction band, and narrow the gap."], "caution": "The crystal's structure or ground state is in some doubt; see the notes after the results.", "structure": {"cell": {"a": 17.316, "b": 3.872, "c": 3.919}, "sites": [["Sm", "4c", 0.1454, 0.25, 0.2666], ["As", "4c", 0.0016, 0.25, 0.7886], ["S", "4c", 0.3132, 0.25, 0.2641]], "relaxed_in": "r²SCAN", "starting_structure": "a measured one from the Crystallography Open Database"}, "values": {"band_gap_eV": 0.0}, "ground_state": {"method": "r²SCAN", "program": "our DFT code", "energy_above_hull_meV_per_atom": 0, "band_gap_eV": 0.0, "magnetic_order_without_4f_moments": "none"}, "notes_on_the_results": {"notes": ["The bands touch, cross or nearly do, so any gap is under 0.05 eV.", "The band edges aren't followed once the gap has closed, so how far the bands overlap or have crossed is unknown.", "The remaining notes are on the crystal's structure and ground state.", "The ground state's bands, in r²SCAN, touch or overlap only slightly, and that functional can close a real gap."]}, "run_times": {"this_property": ["Our DFT code, HSE06 single point with band energies (12 atoms, 70 k-points, bands at 5 k-points): 4.0 min on 16 vCPUs (AMD EPYC)."]}}